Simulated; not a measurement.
{"formula": "Ra2ZnBi2", "space_group": "Ibam", "property": "orbital make-up of the electronic states", "method": {"name": "r²SCAN+rVV10, with Löwdin's projections of the states", "program": "our DFT code", "known_error": "In our tests on 61 crystals, our DFT code and VASP agreed within 0.05 eV on a centre and 1 point on a share nine times in ten, but another choice of orbitals often changes a share by 10 to 60% of itself, and typically moves a centre by 0.1 eV, or by 0.3 for an early metal's d and 0.7 for a metal's p."}, "notes": ["Our DFT code projects the states on free atoms' orbitals, made orthogonal by Löwdin's method, and our own script averages over energy, so counts and shares are approximate.", "A shell's centre is the mean energy of the middle 80% of its filled states, over all its element's atoms, and its marks are the means around their 10% and 90% points. Its count includes its share of the bonds, so a formally empty shell has one too.", "In our tests against measurement (in arXiv:1505.05245 and arXiv:2007.11150), r²SCAN put the d states of Zn and Cd 1.6 to 3.2 eV too high.", "Energies are from the valence-band top, and states are counted down to −17 eV. A shell may have gaps between its marks, so its centre is a mean and needn't be a level. Weight in a distant band can pull a mark far out, and the centre too.", "The shares of the highest filled and the lowest empty state are means over any states that are degenerate with them. Those within 0.3 eV can differ, since a flatter band nearby can outweigh that state.", "The rest of the states lies in shells that aren't named, such as most elements' outer s, or in no orbital, as between the atoms. Most metals' empty p shells aren't projected on, so their neighbours' counts and shares take in part of that weight.", "The empty d shell of Ra is projected on for the shares, and not for the counts.", "The d shell of Ra is wide enough to take in part of the neighbours' states, so its weight in the filled states can be too high.", "These states are calculated without spin–orbit coupling, which would split Bi 6p, and could mix or swap the make-up of the band edges.", "The remaining notes are on the crystal's structure and ground state.", "Nearly all the compounds of Ra from which the hull is built are copies of like elements' compounds, so a missing competing phase is likelier than usual.", "The ground state's two gaps alone don't show whether spin–orbit coupling has inverted the bands.", "Without spin–orbit coupling, the gap in r²SCAN+rVV10 of a compound of Pb, Bi or Po can be far wider than the real one, as it is in PbTe and Bi₂Te₃.", "With spin–orbit coupling a gap in r²SCAN+rVV10 is usually too narrow, unless the bands are inverted, so it needn't be nearer the real one than the gap without."], "structure": {"cell": {"a": 7.483, "b": 14.729, "c": 7.229}, "sites": [["Ra", "8j", 0.2036, 0.3637, 0], ["Zn", "4a", 0, 0, 0.25], ["Bi", "8j", 0.2026, 0.1101, 0]], "relaxed_in": "r²SCAN+rVV10", "starting_structure": "a guess, made by putting other elements into another crystal's structure, with its cell estimated from like compounds, by learned potentials and a fit to DFT's volumes"}, "values": {"filled_shells": {"Zn 3d": {"electrons_per_atom": 10.0, "centre_eV": -7.23, "lower_mark_eV": -7.3, "upper_mark_eV": -7.2}, "Bi 6s": {"electrons_per_atom": 1.9, "centre_eV": -10.11, "lower_mark_eV": -11.4, "upper_mark_eV": -8.5}, "Bi 6p": {"electrons_per_atom": 4.8, "centre_eV": -1.49, "lower_mark_eV": -3.8, "upper_mark_eV": -0.5}}, "shares_within_0.3_eV_of_the_valence_band_top_percent": {"Bi 6p": 83, "Ra 6d": 11, "Zn 3d": 1, "the rest": 5}, "shares_within_0.3_eV_of_the_conduction_band_bottom_percent": {"Ra 6d": 47, "Bi 6p": 25, "Bi 6s": 1, "the rest": 27}, "shares_of_the_highest_filled_state_percent": {"Bi 6p": 91, "Ra 6d": 3, "Bi 6s": 1, "Zn 3d": 1, "the rest": 4}, "shares_of_the_lowest_empty_state_percent": {"Ra 6d": 38, "Bi 6p": 25, "the rest": 36}}, "ground_state": {"method": "r²SCAN+rVV10", "program": "our DFT code", "energy_above_hull_meV_per_atom": 0, "magnetic_order": "none"}, "run_times": {"this_property": ["Our DFT code, r²SCAN+rVV10 single point with density of states, 2 runs (10 atoms, 5×5×5 k-mesh, 9×9×9 k-mesh for the density of states): 37 to 69 s each on 16 vCPUs.", "Of these, the runs added for the analysis of the shells (methods run: r²SCAN+rVV10) used 18 vCPU-minutes.", "Of these, the runs added for the analysis of the band edges (methods run: r²SCAN+rVV10) used 9.9 vCPU-minutes.", "A calculation may also rest on runs that weren't added for it."]}}